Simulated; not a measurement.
{"material": "amorphous Ta₆₆Ti₂₅La₉ oxide", "family": "optical oxide films and glasses", "design": {"base": "Ta", "second": "La", "second_percent": 9, "third": "Ti", "third_percent": 25, "fourth": null, "fourth_percent": 0}, "nominal_atomic_percent": {"La": 2.74, "O": 69.56, "Ta": 20.09, "Ti": 7.61}, "method": "The learned potential PET-MAD-S 1.6 cooled 6 melts of about 100 atoms (starting temperature 4100 to 4400 K) at 91 to 97 K/ps, with its pressure corrected to DFT's, to 45% of their starting temperature, and then to 300 K in a few ps. r²SCAN+rVV10 then relaxed each glass's atoms and volume at 0 K. Springs kept the hot anions from pairing. So fast a quench leaves more disorder than a real glass has, and the composition may really crystallise or unmix. VASP then calculated the cells in r²SCAN+rVV10 at one k-point, without spin. A cell counts as relaxed if no force is over 0.15 eV/Å. A learned potential proposes how the ions follow a strain or a field, and directions in which it slides are pinned. That can leave one cell's modulus a fifth too high. The moduli are Voigt's averages, an upper bound. Neighbours are counted within 1.32 times the cation's usual distance to its three nearest anions, and their means are over the cations. The mean bond length averages each kind of bond's median. The formation energy is from the elements' crystals and molecules, whose runs had their own cutoff and k-meshes, with no correction. The electrons' responses are plain r²SCAN's. The spectrum is of independent electrons on a finer mesh, with the empty bands raised by HSE06's shift. Tauc's line is fitted where α is 30,000 to 200,000 per cm, and no gap is given where it ends well below the cells' lowest transitions. The index is at 633 nm, from ε∞ in a finite field, with that spectrum's dispersion.", "check_against_measurements": {"summary": "Against measurements on dense films and bulk glasses of oxides and oxynitrides, this method's mean error, and its root-mean-square error in a change, were: density 1% low and 5% (45 cases); Young's modulus 18% low and 21% (29 cases); index 1% high and 3% (34 cases); dielectric constant κ 3% low and 37% (76 cases); Tauc gap 13% low and 23% (31 cases, and 1 with no value). Over amorphous materials of all sorts, they were 1% high and 2% for 50 bond lengths, and 1% high and 13% for 53 coordination numbers. No formation energy or thermal conductivity was compared.", "properties": {"density": {"bar": "met", "least_change_taken_as_resolved": "12%"}, "Young's modulus": {"bar": "missed, with an error in a change of 21% (23% among films), against a bar of 11% and 64% for predicting no change", "least_change_taken_as_resolved": "26%"}, "refractive index": {"bar": "missed, with an error in a change of 4.1% among films, against a bar of 3.5% and 19% for predicting no change", "least_change_taken_as_resolved": "7%"}, "dielectric constant κ": {"bar": "missed, with an error in a change of 37% (45% among films), against a bar of 15% and 90% for predicting no change", "least_change_taken_as_resolved": "57%"}, "Tauc gap": {"bar": "missed, with an error in a change of 23%, against a bar of 9% and 39% for predicting no change", "least_change_taken_as_resolved": "26%"}, "mean bond length": {"bar": "missed, with an error in a change of 2.7% among films, against a bar of 2% and 22% for predicting no change", "least_change_taken_as_resolved": "4%"}, "mean coordination number": {"bar": "missed, with an error in a change of 13% (15% among films), against a bar of 10% and 69% for predicting no change", "least_change_taken_as_resolved": "17%"}}}, "density_g_per_cm3": {"mean": 6.827, "standard_error": 0.054, "cells": 6}, "youngs_modulus_gpa": {"mean": 91.763, "standard_error": 4.447, "cells": 6}, "refractive_index": {"mean": 2.151, "standard_error": 0.012, "cells": 4}, "static_dielectric_constant": {"mean": 20.638, "standard_error": 1.164, "cells": 4}, "tauc_gap_ev": {"mean": 4.388, "standard_error": 0.076, "cells": 4}, "mean_coordination": {"mean": 5.841, "standard_error": 0.043, "cells": 6}, "mean_bond_length_angstrom": {"mean": 2.017, "standard_error": 0.008, "cells": 6}, "formation_energy_ev_per_atom": {"mean": -3.161, "standard_error": 0.009, "cells": 6}, "reuss_lower_bound_on_youngs_modulus_gpa": 78.258, "neighbours": {"La": {"O": {"number": 7.562, "median_distance_angstrom": 2.525}}, "O": {"La": {"number": 0.291, "median_distance_angstrom": 2.525}, "Ta": {"number": 1.678, "median_distance_angstrom": 1.97}, "Ti": {"number": 0.587, "median_distance_angstrom": 1.899}}, "Ta": {"O": {"number": 5.817, "median_distance_angstrom": 1.97}}, "Ti": {"O": {"number": 5.304, "median_distance_angstrom": 1.899}}}, "spectrum": {"note": "Near and below the gap it includes the defect states that so fast a quench leaves.", "photon_energy_ev": [3.4, 3.9, 4.4, 4.9, 5.4, 5.9, 6.4, 6.9, 7.4], "epsilon_2": [0.0, 0.003, 0.065, 0.64, 2.25, 4.141, 5.342, 5.645, 5.498]}, "notes_on_the_results": {"remarks": ["HSE06's highest filled and lowest empty levels at Γ, which may be a defect's, lie 3.99, 4.52, 4.45, 4.27 eV apart in the cells. It puts the six levels on each side of the gap 1.16 eV further apart, on average, than r²SCAN does.", "Tauc's line is fitted to the cells' mean r²SCAN spectrum of independent electrons, raised by that much, where α is 30,000 to 200,000 cm⁻¹. α first reaches 10,000 cm⁻¹ at 4.50 eV and 100,000 cm⁻¹ at 5.10 eV.", "The cells' own indices are 2.173, 2.118, 2.148, 2.166, and those cells' mean density is 6.750 g/cm³."]}, "run_times": ["melt and quench on the learned potential PET-MAD-S 1.6 (with VASP's single points, to correct its pressure), 6 runs (98 to 102 atoms): 5,262 to 11,836 s each on 4 vCPUs (AMD EPYC, Intel Xeon).", "r²SCAN+rVV10 relaxation in VASP, 6 runs (98 to 102 atoms): 1,604 to 4,037 s each on 16 vCPUs (AMD EPYC, Intel Xeon).", "r²SCAN response to a field in VASP, 4 runs (98 to 102 atoms): 1,751 to 2,999 s each on 16 vCPUs (AMD EPYC, Intel Xeon).", "r²SCAN+rVV10 force constants in VASP, 4 runs (98 to 102 atoms): 738 to 979 s each on 16 vCPUs (AMD EPYC, Intel Xeon).", "r²SCAN+rVV10 elastic constants in VASP, 6 runs (98 to 102 atoms): 1,182 to 2,652 s each on 16 vCPUs (AMD EPYC, Intel Xeon).", "HSE06 levels in VASP, 4 runs (98 to 102 atoms): 205 to 735 s each on 16 vCPUs (AMD EPYC).", "r²SCAN optical spectrum in VASP, 4 runs (98 to 102 atoms): 983 to 1,185 s each on 16 vCPUs (AMD EPYC)."]}